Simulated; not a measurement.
{"formula": "Rb5KBr6", "space_group": "C2/m", "property": "orbital make-up of the electronic states", "method": {"name": "r²SCAN+rVV10, with Löwdin's projections of the states", "program": "our DFT code", "known_error": "In our tests on 61 crystals, our DFT code and VASP agreed within 0.05 eV on a centre and 1 point on a share nine times in ten, but another choice of orbitals often changes a share by 10 to 60% of itself, and typically moves a centre by 0.1 eV, or by 0.3 for an early metal's d and 0.7 for a metal's p."}, "notes": ["Our DFT code projects the states on free atoms' orbitals, made orthogonal by Löwdin's method, and our own script averages over energy, so counts and shares are approximate.", "A shell's centre is the mean energy of the middle 80% of its filled states, over all its element's atoms, and its marks are the means around their 10% and 90% points. Its count includes its share of the bonds, so a formally empty shell has one too.", "Energies are from the valence-band top, and states are counted down to −17 eV. A shell may have gaps between its marks, so its centre is a mean and needn't be a level. Weight in a distant band can pull a mark far out, and the centre too.", "The shares of the highest filled and the lowest empty state are means over any states that are degenerate with them. Those within 0.3 eV can differ, since a flatter band nearby can outweigh that state.", "These states are calculated without spin–orbit coupling, which would split Br 4p and Rb 4p.", "The remaining notes are on the crystal's structure and ground state.", "The gap of a halide in r²SCAN+rVV10 is typically 25 to 35% too narrow, by our tests."], "caution": "Some of these results are doubtful; see the notes after them.", "structure": {"cell": {"a": 8.326, "b": 14.419, "c": 8.324, "beta": 109.49}, "sites": [["Rb", "2a", 0, 0, 0], ["Rb", "4g", 0, 0.3314, 0], ["Rb", "4h", 0, 0.1662, 0.5], ["K", "2d", 0, 0.5, 0.5], ["Br", "4i", 0.2566, 0, 0.7465], ["Br", "8j", 0.2445, 0.3371, 0.7452]], "relaxed_in": "r²SCAN+rVV10", "starting_structure": "a calculated one from the Alexandria database"}, "values": {"filled_shells": {"Rb 4p": {"electrons_per_atom": 6.0, "centre_eV": -8.69, "lower_mark_eV": -8.8, "upper_mark_eV": -8.6}, "K 3p": {"electrons_per_atom": 6.0, "centre_eV": -11.46, "lower_mark_eV": -11.6, "upper_mark_eV": -11.4}, "Br 4p": {"electrons_per_atom": 5.8, "centre_eV": -0.4, "lower_mark_eV": -0.8, "upper_mark_eV": -0.2}}, "shares_within_0.3_eV_of_the_valence_band_top_percent": {"Br 4p": 98, "the rest": 2}, "shares_within_0.3_eV_of_the_conduction_band_bottom_percent": {"Br 4p": 2, "the rest": 98}, "shares_of_the_highest_filled_state_percent": {"Br 4p": 99, "the rest": 1}, "shares_of_the_lowest_empty_state_percent": {"the rest": 100}}, "ground_state": {"method": "r²SCAN+rVV10", "program": "our DFT code", "energy_above_hull_meV_per_atom": 5, "magnetic_order": "none"}, "notes_on_the_results": {"notes": ["The highest energy at which Rb 4p holds most of the states is −8.58 eV, and the next band begins 7.55 eV above that. The highest energy at which K 3p holds most of the states is −11.43 eV, and the next band begins 2.60 eV above that.", "The rest of the states lies in shells that aren't named, such as most elements' outer s, or in no orbital, as between the atoms. At the conduction-band bottom it is so large that the named shells are a poor description. Most metals' empty p shells aren't projected on, so their neighbours' counts and shares take in part of that weight."]}, "run_times": {"this_property": ["Our DFT code, r²SCAN+rVV10 single point with density of states (12 atoms, 4×4×4 k-mesh, 448-point k-mesh for the density of states): 32 s on 16 vCPUs (AMD EPYC)."]}}